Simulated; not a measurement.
{"material": "amorphous Al₀.₆B₀.₄O₁.₀₉N₀.₂₇ on 4H-SiC", "family": "amorphous insulators on GaN and silicon carbide", "design": {"channel": "4H-SiC", "host": "Al", "guest": "B", "share": 0.4, "nitrogen": 0.2}, "what": "one periodic stack of amorphous Al₀.₆B₀.₄O₁.₀₉N₀.₂₇ and 4H-SiC(0001), with two interfaces", "formula": "Al31B21C120H24N16O66Si120", "method": "Quenched from the melt with the learned potential PET-MAD, and partly relaxed in r²SCAN with the channel's inner planes held. The barriers use this stack's line-up, HSE06 edges for the channel, and dielectric-dependent PBE0 edges for the vibrating glass. The channel is two mirrored halves, whose backs are capped with hydrogen and face each other across a gap.", "check_against_measurements": {"summary": "Barriers for holes were compared with 18 photoemission values from three groups, mostly of simple oxides on GaN. A change of insulator within one group's values was 0.63 eV off, against 1.03 eV for predicting no change, but among the metal oxides alone it was hardly better than predicting no change. Barriers for electrons failed the same check (1.6 eV off, no better than no change), and oxynitrides, the interface's own dipole and the other properties are unchecked.", "properties": {"barrier for holes": {"bar": "missed, with an error in a change of 0.63 eV, where 0.5 was allowed and predicting no change gives 1.03", "least_change_taken_as_resolved": "0.65 eV"}}, "failed": {"barrier for electrons": "an error in a change of 1.63 eV, against a bar of 0.50 and 1.60 for predicting no change"}}, "known_limit": "Against 12 measured cases on GaN and SiC, ten of this method's conduction edges were within about 0.8 eV, as often high as low. MgO's was about 3 eV too low, and that of an oxide of Al and Ti 1.5 eV too high. So a change in the barrier for electrons between insulators was no better than predicting none.", "caveats": ["By our own rule, a cell is partly crystallised if its cations' strongest Bragg peak is over half a perfect crystal's. Glassy ones have 0.15 to 0.4 of it, and some lie between.", "The hybrid's gaps of these glasses can miss those of real films by about 2 eV either way. Silica's is 9.9 eV against a measured 8.9 (Afanas'ev and Stesmans, 2000), and MgO's barriers on GaN are 2.3 eV for holes and 0.1 for electrons, against a measured 1.2 and 2.8 (Supardan and colleagues, 2019)."], "against_photoemission": "This very pair wasn't compared. In the check's Al₂O₃ on 4H-SiC, the insulator's conduction edge over the channel's valence edge is 0.82 eV below one group's measured value, and the barrier for holes is 0.71 eV above one group's measured value. Nitrogen moves the valence edge, and this design may miss by another amount.", "quench_ps": 13.8, "partly_crystallised": false, "strongest_bragg_peak_of_the_cations": 0.138, "barriers_ev": {"electrons": 1.731, "holes": 2.147}, "r2scan_gap_at_one_k_point_ev": 2.584, "largest_force_left_ev_angstrom": 0.123, "structure_from_learned_potential": {"lattice_angstrom": [[9.228, 5.328, 0.0], [-9.228, 5.328, 0.0], [0.0, 0.0, 45.631]], "sites_fractional": [["Si", 0.003, 0.5089, 0.6021], ["Si", 0.1606, 0.8304, 0.5997], ["Si", 0.9981, 0.0063, 0.6017], ["Si", 0.1658, 0.3372, 0.6013], ["Si", 0.338, 0.6744, 0.602], ["Si", 0.327, 0.1642, 0.6011], ["Si", 0.4988, 0.5043, 0.6014], ["Si", 0.665, 0.8335, 0.5999], ["Si", 0.4979, 0.006, 0.5978], ["Si", 0.6647, 0.3402, 0.5993], ["Si", 0.8293, 0.6704, 0.6018], ["Si", 0.8313, 0.1736, 0.5988], ["C", 0.1686, 0.6697, 0.5873], ["C", 0.3269, 0.9985, 0.5862], ["C", 0.1646, 0.1703, 0.5871], ["C", 0.3328, 0.5047, 0.588], ["C", 0.5005, 0.8386, 0.5864], ["C", 0.4948, 0.334, 0.5874], ["C", 0.6651, 0.6676, 0.5861], ["C", 0.8316, 0.0043, 0.5873], ["C", 0.6653, 0.1728, 0.5858], ["C", 0.8352, 0.5058, 0.5875], ["C", 0.9971, 0.8371, 0.5878], ["C", 0.0001, 0.3403, 0.5871], ["Si", 0.1671, 0.6668, 0.5456], ["Si", 0.3315, 0.9993, 0.545], ["Si", 0.1663, 0.1674, 0.5458], ["Si", 0.3333, 0.5009, 0.546], ["Si", 0.4998, 0.8336, 0.5452], ["Si", 0.4986, 0.3336, 0.5457], ["Si", 0.6664, 0.6664, 0.5453], ["Si", 0.8333, 0.0006, 0.5456], ["Si", 0.6667, 0.168, 0.5447], ["Si", 0.8341, 0.5013, 0.5458], ["Si", 0.9992, 0.834, 0.5458], ["Si", 0.0004, 0.3351, 0.5456], ["C", 0.1667, 0.5, 0.5317], ["C", 0.3333, 0.8333, 0.5317], ["C", 0.1667, 1.0, 0.5317], ["C", 0.3333, 0.3333, 0.5317], ["C", 0.5, 0.6667, 0.5317], ["C", 0.5, 0.1667, 0.5317], ["C", 0.6667, 0.5, 0.5317], ["C", 0.8333, 0.8333, 0.5317], ["C", 0.6667, 1.0, 0.5317], ["C", 0.8333, 0.3333, 0.5317], ["C", 0.0, 0.6667, 0.5317], ["C", 0.0, 0.1667, 0.5317], ["Si", 0.1667, 0.5, 0.4902], ["Si", 0.3333, 0.8333, 0.4902], ["Si", 0.1667, 1.0, 0.4902], ["Si", 0.3333, 0.3333, 0.4902], ["Si", 0.5, 0.6667, 0.4902], ["Si", 0.5, 0.1667, 0.4902], ["Si", 0.6667, 0.5, 0.4902], ["Si", 0.8333, 0.8333, 0.4902], ["Si", 0.6667, 1.0, 0.4902], ["Si", 0.8333, 0.3333, 0.4902], ["Si", 0.0, 0.6667, 0.4902], ["Si", 0.0, 0.1667, 0.4902], ["C", 0.1667, 0.6667, 0.4764], ["C", 0.3333, 0.0, 0.4764], ["C", 0.1667, 0.1667, 0.4764], ["C", 0.3333, 0.5, 0.4764], ["C", 0.5, 0.8333, 0.4764], ["C", 0.5, 0.3333, 0.4764], ["C", 0.6667, 0.6667, 0.4764], ["C", 0.8333, 0.0, 0.4764], ["C", 0.6667, 0.1667, 0.4764], ["C", 0.8333, 0.5, 0.4764], ["C", 0.0, 0.8333, 0.4764], ["C", 0.0, 0.3333, 0.4764], ["Si", 0.1667, 0.6667, 0.435], ["Si", 0.3333, 0.0, 0.435], ["Si", 0.1667, 0.1667, 0.435], ["Si", 0.3333, 0.5, 0.435], ["Si", 0.5, 0.8333, 0.435], ["Si", 0.5, 0.3333, 0.435], ["Si", 0.6667, 0.6667, 0.435], ["Si", 0.8333, 0.0, 0.435], ["Si", 0.6667, 0.1667, 0.435], ["Si", 0.8333, 0.5, 0.435], ["Si", 0.0, 0.8333, 0.435], ["Si", 0.0, 0.3333, 0.435], ["C", 1.0, 0.5, 0.4214], ["C", 0.1667, 0.8333, 0.4214], ["C", 0.0, 0.0, 0.4214], ["C", 0.1667, 0.3333, 0.4214], ["C", 0.3333, 0.6667, 0.4214], ["C", 0.3333, 0.1667, 0.4214], ["C", 0.5, 0.5, 0.4214], ["C", 0.6667, 0.8333, 0.4214], ["C", 0.5, 1.0, 0.4214], ["C", 0.6667, 0.3333, 0.4214], ["C", 0.8333, 0.6667, 0.4214], ["C", 0.8333, 0.1667, 0.4214], ["Si", 1.0, 0.5, 0.3799], ["Si", 0.1667, 0.8333, 0.3799], ["Si", 0.0, 0.0, 0.3799], ["Si", 0.1667, 0.3333, 0.3799], ["Si", 0.3333, 0.6667, 0.3799], ["Si", 0.3333, 0.1667, 0.3799], ["Si", 0.5, 0.5, 0.3799], ["Si", 0.6667, 0.8333, 0.3799], ["Si", 0.5, 1.0, 0.3799], ["Si", 0.6667, 0.3333, 0.3799], ["Si", 0.8333, 0.6667, 0.3799], ["Si", 0.8333, 0.1667, 0.3799], ["C", 0.1667, 0.6667, 0.366], ["C", 0.3333, 0.0, 0.366], ["C", 0.1667, 0.1667, 0.366], ["C", 0.3333, 0.5, 0.366], ["C", 0.5, 0.8333, 0.366], ["C", 0.5, 0.3333, 0.366], ["C", 0.6667, 0.6667, 0.366], ["C", 0.8333, 0.0, 0.366], ["C", 0.6667, 0.1667, 0.366], ["C", 0.8333, 0.5, 0.366], ["C", 0.0, 0.8333, 0.366], ["C", 0.0, 0.3333, 0.366], ["H", 0.1667, 0.6667, 0.3426], ["H", 0.3333, 0.0, 0.3426], ["H", 0.1667, 0.1667, 0.3426], ["H", 0.3333, 0.5, 0.3426], ["H", 0.5, 0.8333, 0.3426], ["H", 0.5, 0.3333, 0.3426], ["H", 0.6667, 0.6667, 0.3426], ["H", 0.8333, 0.0, 0.3426], ["H", 0.6667, 0.1667, 0.3426], ["H", 0.8333, 0.5, 0.3426], ["H", 0.0, 0.8333, 0.3426], ["H", 0.0, 0.3333, 0.3426], ["Si", 0.0086, 0.5041, 0.0018], ["Si", 0.1656, 0.8359, 0.9999], ["Si", 0.0053, 0.0053, 0.0005], ["Si", 0.1755, 0.3381, 0.9994], ["Si", 0.3416, 0.6717, 0.0011], ["Si", 0.345, 0.1735, 0.9966], ["Si", 0.5082, 0.4987, 0.9968], ["Si", 0.6752, 0.8398, 0.0002], ["Si", 0.5052, 0.0017, 0.9991], ["Si", 0.6734, 0.3366, 0.0009], ["Si", 0.8435, 0.6728, 0.001], ["Si", 0.8379, 0.169, 0.0025], ["C", 0.1729, 0.6713, 0.0135], ["C", 0.3366, 0.0021, 0.0116], ["C", 0.1756, 0.171, 0.0124], ["C", 0.3421, 0.504, 0.0127], ["C", 0.5066, 0.8366, 0.014], ["C", 0.5064, 0.3359, 0.0133], ["C", 0.6717, 0.669, 0.0127], ["C", 0.8384, 0.0039, 0.0148], ["C", 0.6701, 0.1682, 0.0142], ["C", 0.8411, 0.5038, 0.0141], ["C", 0.0052, 0.8391, 0.015], ["C", 0.0064, 0.3364, 0.0142], ["Si", 0.1676, 0.6676, 0.0555], ["Si", 0.3337, 0.0009, 0.0542], ["Si", 0.1691, 0.1676, 0.0544], ["Si", 0.3356, 0.5006, 0.0547], ["Si", 0.5012, 0.8338, 0.0553], ["Si", 0.5005, 0.3338, 0.0547], ["Si", 0.6667, 0.6666, 0.0546], ["Si", 0.8338, 0.0002, 0.0558], ["Si", 0.6665, 0.1665, 0.0555], ["Si", 0.8344, 0.5006, 0.0555], ["Si", 0.001, 0.8346, 0.0557], ["Si", 0.0012, 0.3338, 0.0557], ["C", 0.1667, 0.5, 0.0689], ["C", 0.3333, 0.8333, 0.0689], ["C", 0.1667, 1.0, 0.0689], ["C", 0.3333, 0.3333, 0.0689], ["C", 0.5, 0.6667, 0.0689], ["C", 0.5, 0.1667, 0.0689], ["C", 0.6667, 0.5, 0.0689], ["C", 0.8333, 0.8333, 0.0689], ["C", 0.6667, 1.0, 0.0689], ["C", 0.8333, 0.3333, 0.0689], ["C", 0.0, 0.6667, 0.0689], ["C", 0.0, 0.1667, 0.0689], ["Si", 0.1667, 0.5, 0.1104], ["Si", 0.3333, 0.8333, 0.1104], ["Si", 0.1667, 1.0, 0.1104], ["Si", 0.3333, 0.3333, 0.1104], ["Si", 0.5, 0.6667, 0.1104], ["Si", 0.5, 0.1667, 0.1104], ["Si", 0.6667, 0.5, 0.1104], ["Si", 0.8333, 0.8333, 0.1104], ["Si", 0.6667, 1.0, 0.1104], ["Si", 0.8333, 0.3333, 0.1104], ["Si", 0.0, 0.6667, 0.1104], ["Si", 0.0, 0.1667, 0.1104], ["C", 0.1667, 0.6667, 0.1242], ["C", 0.3333, 0.0, 0.1242], ["C", 0.1667, 0.1667, 0.1242], ["C", 0.3333, 0.5, 0.1242], ["C", 0.5, 0.8333, 0.1242], ["C", 0.5, 0.3333, 0.1242], ["C", 0.6667, 0.6667, 0.1242], ["C", 0.8333, 0.0, 0.1242], ["C", 0.6667, 0.1667, 0.1242], ["C", 0.8333, 0.5, 0.1242], ["C", 0.0, 0.8333, 0.1242], ["C", 0.0, 0.3333, 0.1242], ["Si", 0.1667, 0.6667, 0.1655], ["Si", 0.3333, 0.0, 0.1655], ["Si", 0.1667, 0.1667, 0.1655], ["Si", 0.3333, 0.5, 0.1655], ["Si", 0.5, 0.8333, 0.1655], ["Si", 0.5, 0.3333, 0.1655], ["Si", 0.6667, 0.6667, 0.1655], ["Si", 0.8333, 0.0, 0.1655], ["Si", 0.6667, 0.1667, 0.1655], ["Si", 0.8333, 0.5, 0.1655], ["Si", 0.0, 0.8333, 0.1655], ["Si", 0.0, 0.3333, 0.1655], ["C", 1.0, 0.5, 0.1792], ["C", 0.1667, 0.8333, 0.1792], ["C", 0.0, 0.0, 0.1792], ["C", 0.1667, 0.3333, 0.1792], ["C", 0.3333, 0.6667, 0.1792], ["C", 0.3333, 0.1667, 0.1792], ["C", 0.5, 0.5, 0.1792], ["C", 0.6667, 0.8333, 0.1792], ["C", 0.5, 1.0, 0.1792], ["C", 0.6667, 0.3333, 0.1792], ["C", 0.8333, 0.6667, 0.1792], ["C", 0.8333, 0.1667, 0.1792], ["Si", 1.0, 0.5, 0.2207], ["Si", 0.1667, 0.8333, 0.2207], ["Si", 0.0, 0.0, 0.2207], ["Si", 0.1667, 0.3333, 0.2207], ["Si", 0.3333, 0.6667, 0.2207], ["Si", 0.3333, 0.1667, 0.2207], ["Si", 0.5, 0.5, 0.2207], ["Si", 0.6667, 0.8333, 0.2207], ["Si", 0.5, 1.0, 0.2207], ["Si", 0.6667, 0.3333, 0.2207], ["Si", 0.8333, 0.6667, 0.2207], ["Si", 0.8333, 0.1667, 0.2207], ["C", 0.1667, 0.6667, 0.2345], ["C", 0.3333, 0.0, 0.2345], ["C", 0.1667, 0.1667, 0.2345], ["C", 0.3333, 0.5, 0.2345], ["C", 0.5, 0.8333, 0.2345], ["C", 0.5, 0.3333, 0.2345], ["C", 0.6667, 0.6667, 0.2345], ["C", 0.8333, 0.0, 0.2345], ["C", 0.6667, 0.1667, 0.2345], ["C", 0.8333, 0.5, 0.2345], ["C", 0.0, 0.8333, 0.2345], ["C", 0.0, 0.3333, 0.2345], ["H", 0.1667, 0.6667, 0.258], ["H", 0.3333, 0.0, 0.258], ["H", 0.1667, 0.1667, 0.258], ["H", 0.3333, 0.5, 0.258], ["H", 0.5, 0.8333, 0.258], ["H", 0.5, 0.3333, 0.258], ["H", 0.6667, 0.6667, 0.258], ["H", 0.8333, 0.0, 0.258], ["H", 0.6667, 0.1667, 0.258], ["H", 0.8333, 0.5, 0.258], ["H", 0.0, 0.8333, 0.258], ["H", 0.0, 0.3333, 0.258], ["B", 0.0855, 0.1793, 0.8536], ["O", 0.1416, 0.8066, 0.6376], ["O", 0.6934, 0.3369, 0.9653], ["N", 0.5053, 0.8221, 0.9075], ["Al", 0.839, 0.9998, 0.8246], ["Al", 0.2096, 0.3367, 0.9276], ["Al", 0.3538, 0.0122, 0.8518], ["O", 0.3913, 0.7561, 0.6975], ["O", 0.8619, 0.144, 0.7555], ["Al", 0.519, 0.8809, 0.7243], ["O", 0.8464, 0.9016, 0.6918], ["N", 0.7413, 0.8857, 0.7928], ["N", 0.3555, 0.9503, 0.6782], ["O", 0.587, 0.9516, 0.6693], ["O", 0.061, 0.3826, 0.7844], ["B", 0.2005, 0.926, 0.7955], ["O", 0.0496, 0.4134, 0.7335], ["Al", 0.5127, 0.8433, 0.946], ["Al", 0.7444, 0.1267, 0.6696], ["Al", 0.1797, 0.5901, 0.9417], ["O", 0.2, 0.7131, 0.9133], ["O", 0.0305, 0.412, 0.835], ["O", 0.7234, 0.5286, 0.8093], ["O", 0.707, 0.9418, 0.8515], ["O", 0.0032, 0.8162, 0.9213], ["N", 0.4933, 0.7476, 0.8166], ["O", 0.768, 0.3138, 0.7265], ["O", 0.9899, 0.0065, 0.9653], ["O", 0.6618, 0.3626, 0.6347], ["Al", 0.1687, 0.856, 0.9074], ["N", 0.6087, 0.3047, 0.9056], ["O", 0.5061, 0.5171, 0.6372], ["O", 0.6567, 0.816, 0.635], ["O", 0.9948, 0.9729, 0.7486], ["B", 0.9372, 0.1416, 0.8986], ["O", 0.6639, 0.2317, 0.6758], ["O", 0.1317, 0.036, 0.6871], ["O", 0.0239, 0.0825, 0.8314], ["O", 0.014, 0.4962, 0.9639], ["B", 0.9867, 0.8304, 0.7587], ["Al", 0.4545, 0.2597, 0.7605], ["N", 0.1363, 0.709, 0.686], ["N", 0.4894, 0.4306, 0.8628], ["N", 0.2793, 0.5024, 0.8138], ["N", 0.0253, 0.5262, 0.6414], ["Al", 0.9005, 0.2523, 0.7222], ["O", 0.6554, 0.4476, 0.6821], ["N", 0.2323, 0.2586, 0.8597], ["O", 0.8035, 0.0322, 0.9082], ["O", 0.2658, 0.9889, 0.8845], ["B", 0.7157, 0.813, 0.7019], ["O", 0.6515, 0.0681, 0.718], ["B", 0.0935, 0.6673, 0.6548], ["O", 0.316, 0.0096, 0.7752], ["Al", 0.2241, 0.991, 0.6597], ["O", 0.1815, 0.3558, 0.9643], ["O", 0.5112, 0.9886, 0.9638], ["N", 0.6831, 0.8475, 0.961], ["O", 0.4847, 0.9613, 0.8568], ["O", 0.409, 0.3315, 0.7929], ["Al", 0.7039, 0.5843, 0.7751], ["O", 0.6707, 0.8433, 0.7288], ["B", 0.2949, 0.8038, 0.6884], ["B", 0.7628, 0.4284, 0.8137], ["O", 0.341, 0.6881, 0.9642], ["B", 0.3588, 0.3453, 0.8787], ["Al", 0.5105, 0.7547, 0.6603], ["Al", 0.4972, 0.3288, 0.9357], ["O", 0.2291, 0.9229, 0.8236], ["Al", 0.1494, 0.0196, 0.7254], ["O", 0.1489, 0.3331, 0.637], ["O", 0.5297, 0.0222, 0.7961], ["O", 0.5646, 0.63, 0.7801], ["Al", 0.5644, 0.9368, 0.8256], ["B", 0.1269, 0.4352, 0.8143], ["N", 0.532, 0.4988, 0.9591], ["B", 0.9927, 0.7777, 0.9497], ["B", 0.6585, 0.3422, 0.6636], ["O", 0.7184, 0.1828, 0.878], ["O", 0.0633, 0.8456, 0.7843], ["O", 0.8451, 0.7212, 0.7563], ["B", 0.4295, 0.9715, 0.7746], ["O", 0.1284, 0.816, 0.9639], ["O", 0.5265, 0.1637, 0.744], ["N", 0.27, 0.4307, 0.7522], ["Al", 0.9813, 0.0517, 0.6734], ["Al", 0.6253, 0.9709, 0.8828], ["O", 0.6153, 0.4423, 0.748], ["O", 0.3525, 0.3262, 0.9103], ["B", 0.7233, 0.2763, 0.9012], ["Al", 0.8454, 0.3374, 0.9511], ["Al", 0.737, 0.4628, 0.7188], ["O", 0.8589, 0.3406, 0.9143], ["O", 0.0361, 0.1836, 0.9204], ["Al", 0.863, 0.2552, 0.7859], ["O", 0.4186, 0.8734, 0.754], ["Al", 0.6625, 0.5945, 0.6584], ["Al", 0.3849, 0.4862, 0.7854], ["O", 0.3567, 0.6958, 0.6378], ["O", 0.9966, 0.0107, 0.6373], ["B", 0.0407, 0.7108, 0.7089], ["O", 0.4624, 0.1954, 0.8411], ["O", 0.8439, 0.1755, 0.9653], ["N", 0.9326, 0.2011, 0.6852], ["N", 0.8563, 0.6906, 0.9634], ["Al", 0.8605, 0.2775, 0.8497], ["O", 0.4973, 0.0337, 0.6329], ["O", 0.3086, 0.1369, 0.6362], ["O", 0.9716, 0.1957, 0.8705], ["Al", 0.3351, 0.6786, 0.8934], ["Al", 0.8185, 0.9522, 0.7569], ["B", 0.6393, 0.1794, 0.7293], ["O", 0.8173, 0.1578, 0.8184], ["Al", 0.3831, 0.3037, 0.8326], ["Al", 0.593, 0.3367, 0.8659], ["O", 0.0918, 0.8284, 0.7292], ["Al", 0.8621, 0.0311, 0.946], ["O", 0.3714, 0.1932, 0.9613], ["O", 0.8375, 0.1992, 0.635], ["B", 0.128, 0.4159, 0.7562], ["B", 0.272, 0.3161, 0.7406], ["B", 0.6002, 0.7574, 0.7973], ["N", 0.2921, 0.2066, 0.7354], ["B", 0.4782, 0.9848, 0.6606], ["Al", 0.0092, 0.3452, 0.6533], ["O", 0.6128, 0.6941, 0.6854], ["O", 0.7607, 0.3807, 0.8428], ["O", 0.2358, 0.5059, 0.9153], ["O", 0.8193, 0.6677, 0.6376], ["O", 0.7943, 0.3698, 0.7901], ["O", 0.9028, 0.6045, 0.7101], ["Al", 0.6854, 0.6757, 0.9529], ["O", 0.315, 0.6497, 0.8568], ["B", 0.3654, 0.635, 0.8308]]}, "structure_after_r2scan": {"lattice_angstrom": [[9.228, 5.328, 0.0], [-9.228, 5.328, 0.0], [0.0, 0.0, 45.631]], "sites_fractional": [["Si", 0.0012, 0.5022, 0.6016], ["Si", 0.1597, 0.8254, 0.5994], ["Si", 0.9972, 0.0019, 0.6016], ["Si", 0.1653, 0.3329, 0.6013], ["Si", 0.3372, 0.6703, 0.6014], ["Si", 0.3256, 0.1588, 0.6017], ["Si", 0.4975, 0.5009, 0.6012], ["Si", 0.6652, 0.8316, 0.5995], ["Si", 0.4987, 0.002, 0.5983], ["Si", 0.6636, 0.3358, 0.6003], ["Si", 0.8277, 0.6658, 0.602], ["Si", 0.8323, 0.1703, 0.5975], ["C", 0.1674, 0.6652, 0.587], ["C", 0.3277, 0.9948, 0.5866], ["C", 0.1646, 0.1665, 0.5873], ["C", 0.3317, 0.5007, 0.5877], ["C", 0.5001, 0.8356, 0.5862], ["C", 0.494, 0.3301, 0.588], ["C", 0.6644, 0.6648, 0.5861], ["C", 0.8318, 0.0012, 0.5868], ["C", 0.6646, 0.1698, 0.586], ["C", 0.8332, 0.5011, 0.5878], ["C", 0.9963, 0.8329, 0.5879], ["C", 0.0006, 0.3363, 0.5864], ["Si", 0.167, 0.6661, 0.5455], ["Si", 0.3317, 0.9986, 0.5452], ["Si", 0.1664, 0.1668, 0.5459], ["Si", 0.3331, 0.5001, 0.5459], ["Si", 0.4997, 0.8333, 0.5452], ["Si", 0.4984, 0.3327, 0.546], ["Si", 0.6663, 0.6659, 0.5454], ["Si", 0.8333, 0.9999, 0.5453], ["Si", 0.6663, 0.1676, 0.5448], ["Si", 0.8334, 0.5003, 0.5459], ["Si", 0.9989, 0.8332, 0.5459], ["Si", 0.0007, 0.3346, 0.5452], ["C", 0.1667, 0.5, 0.5317], ["C", 0.3333, 0.8333, 0.5317], ["C", 0.1667, 1.0, 0.5317], ["C", 0.3333, 0.3333, 0.5317], ["C", 0.5, 0.6667, 0.5317], ["C", 0.5, 0.1667, 0.5317], ["C", 0.6667, 0.5, 0.5317], ["C", 0.8333, 0.8333, 0.5317], ["C", 0.6667, 1.0, 0.5317], ["C", 0.8333, 0.3333, 0.5317], ["C", 0.0, 0.6667, 0.5317], ["C", 0.0, 0.1667, 0.5317], ["Si", 0.1667, 0.5, 0.4902], ["Si", 0.3333, 0.8333, 0.4902], ["Si", 0.1667, 1.0, 0.4902], ["Si", 0.3333, 0.3333, 0.4902], ["Si", 0.5, 0.6667, 0.4902], ["Si", 0.5, 0.1667, 0.4902], ["Si", 0.6667, 0.5, 0.4902], ["Si", 0.8333, 0.8333, 0.4902], ["Si", 0.6667, 1.0, 0.4902], ["Si", 0.8333, 0.3333, 0.4902], ["Si", 0.0, 0.6667, 0.4902], ["Si", 0.0, 0.1667, 0.4902], ["C", 0.1667, 0.6667, 0.4764], ["C", 0.3333, 0.0, 0.4764], ["C", 0.1667, 0.1667, 0.4764], ["C", 0.3333, 0.5, 0.4764], ["C", 0.5, 0.8333, 0.4764], ["C", 0.5, 0.3333, 0.4764], ["C", 0.6667, 0.6667, 0.4764], ["C", 0.8333, 0.0, 0.4764], ["C", 0.6667, 0.1667, 0.4764], ["C", 0.8333, 0.5, 0.4764], ["C", 0.0, 0.8333, 0.4764], ["C", 0.0, 0.3333, 0.4764], ["Si", 0.1667, 0.6667, 0.435], ["Si", 0.3333, 0.0, 0.435], ["Si", 0.1667, 0.1667, 0.435], ["Si", 0.3333, 0.5, 0.435], ["Si", 0.5, 0.8333, 0.435], ["Si", 0.5, 0.3333, 0.435], ["Si", 0.6667, 0.6667, 0.435], ["Si", 0.8333, 0.0, 0.435], ["Si", 0.6667, 0.1667, 0.435], ["Si", 0.8333, 0.5, 0.435], ["Si", 0.0, 0.8333, 0.435], ["Si", 0.0, 0.3333, 0.435], ["C", 1.0, 0.5, 0.4214], ["C", 0.1667, 0.8333, 0.4214], ["C", 0.0, 0.0, 0.4214], ["C", 0.1667, 0.3333, 0.4214], ["C", 0.3333, 0.6667, 0.4214], ["C", 0.3333, 0.1667, 0.4214], ["C", 0.5, 0.5, 0.4214], ["C", 0.6667, 0.8333, 0.4214], ["C", 0.5, 1.0, 0.4214], ["C", 0.6667, 0.3333, 0.4214], ["C", 0.8333, 0.6667, 0.4214], ["C", 0.8333, 0.1667, 0.4214], ["Si", 1.0, 0.5, 0.3799], ["Si", 0.1667, 0.8333, 0.3799], ["Si", 0.0, 0.0, 0.3799], ["Si", 0.1667, 0.3333, 0.3799], ["Si", 0.3333, 0.6667, 0.3799], ["Si", 0.3333, 0.1667, 0.3799], ["Si", 0.5, 0.5, 0.3799], ["Si", 0.6667, 0.8333, 0.3799], ["Si", 0.5, 1.0, 0.3799], ["Si", 0.6667, 0.3333, 0.3799], ["Si", 0.8333, 0.6667, 0.3799], ["Si", 0.8333, 0.1667, 0.3799], ["C", 0.1667, 0.6667, 0.366], ["C", 0.3333, 0.0, 0.366], ["C", 0.1667, 0.1667, 0.366], ["C", 0.3333, 0.5, 0.366], ["C", 0.5, 0.8333, 0.366], ["C", 0.5, 0.3333, 0.366], ["C", 0.6667, 0.6667, 0.366], ["C", 0.8333, 0.0, 0.366], ["C", 0.6667, 0.1667, 0.366], ["C", 0.8333, 0.5, 0.366], ["C", 0.0, 0.8333, 0.366], ["C", 0.0, 0.3333, 0.366], ["H", 0.1667, 0.6667, 0.3426], ["H", 0.3333, 0.0, 0.3426], ["H", 0.1667, 0.1667, 0.3426], ["H", 0.3333, 0.5, 0.3426], ["H", 0.5, 0.8333, 0.3426], ["H", 0.5, 0.3333, 0.3426], ["H", 0.6667, 0.6667, 0.3426], ["H", 0.8333, 0.0, 0.3426], ["H", 0.6667, 0.1667, 0.3426], ["H", 0.8333, 0.5, 0.3426], ["H", 0.0, 0.8333, 0.3426], ["H", 0.0, 0.3333, 0.3426], ["Si", 0.003, 0.4993, 0.0017], ["Si", 0.1605, 0.8312, 0.9998], ["Si", 0.0011, 0.0017, 0.0005], ["Si", 0.1703, 0.3329, 0.9996], ["Si", 0.3353, 0.6671, 0.0012], ["Si", 0.3396, 0.1687, 0.9969], ["Si", 0.5023, 0.4931, 0.9965], ["Si", 0.67, 0.8351, 0.0004], ["Si", 0.5009, 0.9979, 0.9989], ["Si", 0.6691, 0.3326, 0.0008], ["Si", 0.8383, 0.6685, 0.0011], ["Si", 0.8335, 0.1652, 0.0025], ["C", 0.1677, 0.667, 0.0136], ["C", 0.3324, 0.9979, 0.0115], ["C", 0.1713, 0.167, 0.0127], ["C", 0.3373, 0.5002, 0.0127], ["C", 0.5018, 0.8326, 0.014], ["C", 0.5023, 0.3318, 0.0133], ["C", 0.6668, 0.6646, 0.0128], ["C", 0.8342, 0.0003, 0.0148], ["C", 0.6661, 0.1646, 0.0142], ["C", 0.8369, 0.5003, 0.0141], ["C", 0.0012, 0.8357, 0.015], ["C", 0.0021, 0.3327, 0.0142], ["Si", 0.1666, 0.6668, 0.0554], ["Si", 0.3328, 0.9999, 0.0541], ["Si", 0.1682, 0.1667, 0.0545], ["Si", 0.3349, 0.4999, 0.0546], ["Si", 0.5005, 0.8331, 0.0552], ["Si", 0.4999, 0.3332, 0.0546], ["Si", 0.6658, 0.6657, 0.0546], ["Si", 0.8331, 0.9997, 0.0557], ["Si", 0.6657, 0.1658, 0.0554], ["Si", 0.8338, 0.5, 0.0554], ["Si", 0.0005, 0.8342, 0.0556], ["Si", 0.0004, 0.3331, 0.0555], ["C", 0.1667, 0.5, 0.0689], ["C", 0.3333, 0.8333, 0.0689], ["C", 0.1667, 1.0, 0.0689], ["C", 0.3333, 0.3333, 0.0689], ["C", 0.5, 0.6667, 0.0689], ["C", 0.5, 0.1667, 0.0689], ["C", 0.6667, 0.5, 0.0689], ["C", 0.8333, 0.8333, 0.0689], ["C", 0.6667, 1.0, 0.0689], ["C", 0.8333, 0.3333, 0.0689], ["C", 0.0, 0.6667, 0.0689], ["C", 0.0, 0.1667, 0.0689], ["Si", 0.1667, 0.5, 0.1104], ["Si", 0.3333, 0.8333, 0.1104], ["Si", 0.1667, 1.0, 0.1104], ["Si", 0.3333, 0.3333, 0.1104], ["Si", 0.5, 0.6667, 0.1104], ["Si", 0.5, 0.1667, 0.1104], ["Si", 0.6667, 0.5, 0.1104], ["Si", 0.8333, 0.8333, 0.1104], ["Si", 0.6667, 1.0, 0.1104], ["Si", 0.8333, 0.3333, 0.1104], ["Si", 0.0, 0.6667, 0.1104], ["Si", 0.0, 0.1667, 0.1104], ["C", 0.1667, 0.6667, 0.1242], ["C", 0.3333, 0.0, 0.1242], ["C", 0.1667, 0.1667, 0.1242], ["C", 0.3333, 0.5, 0.1242], ["C", 0.5, 0.8333, 0.1242], ["C", 0.5, 0.3333, 0.1242], ["C", 0.6667, 0.6667, 0.1242], ["C", 0.8333, 0.0, 0.1242], ["C", 0.6667, 0.1667, 0.1242], ["C", 0.8333, 0.5, 0.1242], ["C", 0.0, 0.8333, 0.1242], ["C", 0.0, 0.3333, 0.1242], ["Si", 0.1667, 0.6667, 0.1655], ["Si", 0.3333, 0.0, 0.1655], ["Si", 0.1667, 0.1667, 0.1655], ["Si", 0.3333, 0.5, 0.1655], ["Si", 0.5, 0.8333, 0.1655], ["Si", 0.5, 0.3333, 0.1655], ["Si", 0.6667, 0.6667, 0.1655], ["Si", 0.8333, 0.0, 0.1655], ["Si", 0.6667, 0.1667, 0.1655], ["Si", 0.8333, 0.5, 0.1655], ["Si", 0.0, 0.8333, 0.1655], ["Si", 0.0, 0.3333, 0.1655], ["C", 1.0, 0.5, 0.1792], ["C", 0.1667, 0.8333, 0.1792], ["C", 0.0, 0.0, 0.1792], ["C", 0.1667, 0.3333, 0.1792], ["C", 0.3333, 0.6667, 0.1792], ["C", 0.3333, 0.1667, 0.1792], ["C", 0.5, 0.5, 0.1792], ["C", 0.6667, 0.8333, 0.1792], ["C", 0.5, 1.0, 0.1792], ["C", 0.6667, 0.3333, 0.1792], ["C", 0.8333, 0.6667, 0.1792], ["C", 0.8333, 0.1667, 0.1792], ["Si", 1.0, 0.5, 0.2207], ["Si", 0.1667, 0.8333, 0.2207], ["Si", 0.0, 0.0, 0.2207], ["Si", 0.1667, 0.3333, 0.2207], ["Si", 0.3333, 0.6667, 0.2207], ["Si", 0.3333, 0.1667, 0.2207], ["Si", 0.5, 0.5, 0.2207], ["Si", 0.6667, 0.8333, 0.2207], ["Si", 0.5, 1.0, 0.2207], ["Si", 0.6667, 0.3333, 0.2207], ["Si", 0.8333, 0.6667, 0.2207], ["Si", 0.8333, 0.1667, 0.2207], ["C", 0.1667, 0.6667, 0.2345], ["C", 0.3333, 0.0, 0.2345], ["C", 0.1667, 0.1667, 0.2345], ["C", 0.3333, 0.5, 0.2345], ["C", 0.5, 0.8333, 0.2345], ["C", 0.5, 0.3333, 0.2345], ["C", 0.6667, 0.6667, 0.2345], ["C", 0.8333, 0.0, 0.2345], ["C", 0.6667, 0.1667, 0.2345], ["C", 0.8333, 0.5, 0.2345], ["C", 0.0, 0.8333, 0.2345], ["C", 0.0, 0.3333, 0.2345], ["H", 0.1667, 0.6667, 0.258], ["H", 0.3333, 0.0, 0.258], ["H", 0.1667, 0.1667, 0.258], ["H", 0.3333, 0.5, 0.258], ["H", 0.5, 0.8333, 0.258], ["H", 0.5, 0.3333, 0.258], ["H", 0.6667, 0.6667, 0.258], ["H", 0.8333, 0.0, 0.258], ["H", 0.6667, 0.1667, 0.258], ["H", 0.8333, 0.5, 0.258], ["H", 0.0, 0.8333, 0.258], ["H", 0.0, 0.3333, 0.258], ["B", 0.0612, 0.1481, 0.8539], ["O", 0.1411, 0.7969, 0.6371], ["O", 0.6896, 0.3321, 0.9653], ["N", 0.4916, 0.801, 0.9086], ["Al", 0.8133, 0.9648, 0.8251], ["Al", 0.1953, 0.3266, 0.9277], ["Al", 0.3189, 0.9677, 0.8485], ["O", 0.3905, 0.7388, 0.6965], ["O", 0.8491, 0.1073, 0.7561], ["Al", 0.5142, 0.8527, 0.7247], ["O", 0.8427, 0.8767, 0.6919], ["N", 0.7257, 0.8414, 0.7934], ["N", 0.3548, 0.9361, 0.678], ["O", 0.5863, 0.9393, 0.6708], ["O", 0.0381, 0.3534, 0.7837], ["B", 0.1553, 0.8449, 0.7939], ["O", 0.0211, 0.3683, 0.7327], ["Al", 0.5036, 0.8345, 0.9466], ["Al", 0.7429, 0.1107, 0.6656], ["Al", 0.1709, 0.5875, 0.9419], ["O", 0.1867, 0.7027, 0.9121], ["O", 0.0047, 0.3835, 0.8339], ["O", 0.7005, 0.4946, 0.8085], ["O", 0.6808, 0.9155, 0.852], ["O", 0.9914, 0.8079, 0.9216], ["N", 0.4797, 0.7018, 0.8189], ["O", 0.7417, 0.284, 0.7305], ["O", 0.9832, 0.001, 0.9654], ["O", 0.6585, 0.3551, 0.6362], ["Al", 0.1479, 0.8392, 0.9053], ["N", 0.5836, 0.2768, 0.9054], ["O", 0.504, 0.5147, 0.6371], ["O", 0.6602, 0.8215, 0.6346], ["O", 0.9614, 0.9033, 0.7482], ["B", 0.9201, 0.1252, 0.8989], ["O", 0.678, 0.2246, 0.6762], ["O", 0.1204, 0.0035, 0.6876], ["O", 0.997, 0.044, 0.8331], ["O", 0.0058, 0.4884, 0.9635], ["B", 0.9599, 0.7568, 0.7544], ["Al", 0.434, 0.2321, 0.7598], ["N", 0.1407, 0.691, 0.6843], ["N", 0.4658, 0.3926, 0.8614], ["N", 0.2542, 0.4681, 0.8131], ["N", 0.0239, 0.5141, 0.6405], ["Al", 0.8647, 0.21, 0.7216], ["O", 0.6568, 0.4354, 0.684], ["N", 0.2079, 0.2308, 0.8595], ["O", 0.7884, 0.0152, 0.9089], ["O", 0.2303, 0.9633, 0.8802], ["B", 0.7109, 0.7897, 0.7014], ["O", 0.6377, 0.0441, 0.7215], ["B", 0.0959, 0.6544, 0.6535], ["O", 0.2662, 0.9144, 0.773], ["Al", 0.2226, 0.9761, 0.6597], ["O", 0.1732, 0.3436, 0.9646], ["O", 0.5071, 0.9835, 0.9637], ["N", 0.6751, 0.8404, 0.9614], ["O", 0.4473, 0.917, 0.8589], ["O", 0.3839, 0.2967, 0.7926], ["Al", 0.6737, 0.5427, 0.7744], ["O", 0.665, 0.8162, 0.7285], ["B", 0.2964, 0.789, 0.6876], ["B", 0.7364, 0.3916, 0.8131], ["O", 0.3313, 0.6829, 0.9645], ["B", 0.3361, 0.319, 0.878], ["Al", 0.5114, 0.7406, 0.6591], ["Al", 0.482, 0.3171, 0.9353], ["O", 0.1859, 0.8588, 0.8225], ["Al", 0.1244, 0.9705, 0.7259], ["O", 0.1499, 0.3281, 0.6369], ["O", 0.481, 0.9596, 0.7996], ["O", 0.5397, 0.5941, 0.7785], ["Al", 0.5253, 0.8832, 0.8287], ["B", 0.1024, 0.4052, 0.8136], ["N", 0.5246, 0.4908, 0.9586], ["B", 0.9836, 0.7701, 0.9501], ["B", 0.6652, 0.3334, 0.6654], ["O", 0.6919, 0.1542, 0.8782], ["O", 0.0166, 0.7611, 0.7823], ["O", 0.8166, 0.633, 0.7491], ["B", 0.3943, 0.9048, 0.7758], ["O", 0.1191, 0.8054, 0.964], ["O", 0.4981, 0.1206, 0.7485], ["N", 0.2419, 0.3876, 0.7515], ["Al", 0.9736, 0.0288, 0.6735], ["Al", 0.6057, 0.9488, 0.884], ["O", 0.5823, 0.4025, 0.7473], ["O", 0.3342, 0.3112, 0.9098], ["B", 0.6998, 0.2516, 0.9015], ["Al", 0.8373, 0.3287, 0.9505], ["Al", 0.7408, 0.455, 0.7232], ["O", 0.8371, 0.3193, 0.9136], ["O", 0.0215, 0.1746, 0.9202], ["Al", 0.844, 0.2232, 0.7855], ["O", 0.4142, 0.8231, 0.7553], ["Al", 0.6579, 0.5701, 0.6586], ["Al", 0.3591, 0.4503, 0.7846], ["O", 0.3572, 0.6894, 0.6372], ["O", 0.9942, 0.0033, 0.6371], ["B", 0.0355, 0.6627, 0.7068], ["O", 0.4307, 0.1527, 0.8392], ["O", 0.8372, 0.1692, 0.9653], ["N", 0.921, 0.1746, 0.6844], ["N", 0.8474, 0.6847, 0.9636], ["Al", 0.8363, 0.2451, 0.849], ["O", 0.5078, 0.0289, 0.6339], ["O", 0.305, 0.1246, 0.6367], ["O", 0.9488, 0.171, 0.8701], ["Al", 0.3217, 0.6625, 0.8934], ["Al", 0.8049, 0.9183, 0.758], ["B", 0.6159, 0.1492, 0.7335], ["O", 0.7995, 0.1252, 0.8177], ["Al", 0.3546, 0.2653, 0.8321], ["Al", 0.5626, 0.2928, 0.865], ["O", 0.065, 0.7747, 0.7282], ["Al", 0.8515, 0.0213, 0.9466], ["O", 0.3618, 0.1855, 0.9616], ["O", 0.841, 0.1954, 0.6335], ["B", 0.1015, 0.3766, 0.7552], ["B", 0.2389, 0.2682, 0.7412], ["B", 0.5823, 0.7175, 0.7979], ["N", 0.2586, 0.1568, 0.7378], ["B", 0.4795, 0.9727, 0.6613], ["Al", 0.008, 0.3335, 0.6537], ["O", 0.6089, 0.6759, 0.6841], ["O", 0.7316, 0.3419, 0.842], ["O", 0.2215, 0.4959, 0.9164], ["O", 0.8146, 0.6582, 0.6376], ["O", 0.7665, 0.3304, 0.7898], ["O", 0.9101, 0.5406, 0.7067], ["Al", 0.6764, 0.6686, 0.9527], ["O", 0.2973, 0.6069, 0.858], ["B", 0.3459, 0.5915, 0.8318]]}, "definitions": "The barrier for holes is the channel's valence edge less the insulator's, and that for electrons is the insulator's conduction edge less the channel's. By our own rule, the glass's valence edge passes over one filled level for every 20 anions, which in oxides usually puts it 0.2 to 0.7 eV under the highest, and with nitrogen can put it further. Its conduction edge passes over up to as many empty levels that are spread over fewer than ten atoms.", "run_times": ["r²SCAN and HSE06 on the channel's crystal (8 atoms): 8 s on 16 vCPUs (Intel Xeon).", "melt, quench and vibrations of the glass with PET-MAD, 6 runs (130 atoms): 1,960 to 3,435 s each on 4 vCPUs (AMD EPYC).", "r²SCAN relaxation of the glass in the DFT code, 6 runs (130 atoms): 309 to 910 s each on 16 vCPUs (Intel Xeon).", "levels of the glass in the DFT code, once with HSE06 and twice with dielectric-dependent PBE0, 6 runs (130 atoms): 255 to 357 s each on 16 vCPUs (Intel Xeon).", "melt and quench of the insulator on the channel with PET-MAD, 10 runs (302 atoms): 657 to 2,088 s each on 16 vCPUs (AMD EPYC, Intel Xeon).", "r²SCAN relaxation of the stack in the DFT code, 10 runs (398 atoms): 173 to 529 s each on 16 vCPUs (Intel Xeon)."]}